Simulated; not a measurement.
{"formula": "BaC2", "space_group": "I4/mmm", "property": "relaxed structure and ground state", "method": {"name": "SCAN", "program": "VASP 6.6.1", "in_general": "The crystal is relaxed with density functional theory in VASP, a plane-wave PAW code, using SCAN, a meta-GGA functional, with spin. DFT starts from a learned potential's guess (PET-MAD or PET-OMat) where that lies near the starting structure, and from the starting structure too where the guess goes far. A few collinear magnetic orders are tried wherever a moment survives, and the relaxation keeps the starting symmetry unless such an order lowers it. All this is at 0 K, for perfectly ordered crystals, without zero-point energy, spin–orbit coupling, a Hubbard U or long-range dispersion forces. VASP gives the energies, forces and stresses, and our own optimiser moves the atoms and the cell, with the stress corrected for the finite cutoff."}, "structure": {"cell": {"a": 4.367, "c": 7.23}, "sites": [["Ba", "2a", 0, 0, 0], ["C", "4e", 0, 0, 0.4133]], "relaxed_in": "SCAN", "starting_structure": "a calculated one from the Materials Project", "before_relaxation": {"space_group": "I4/mmm", "cell": {"a": 4.407, "c": 7.269}, "sites": [["Ba", "2a", 0, 0, 0], ["C", "4e", 0, 0, 0.413]]}}, "values": {"volume_Å3_per_atom": 22.98, "density_g_per_cm3": 3.89, "formation_energy_eV_per_atom": -0.063, "band_gap_eV": 1.92, "least_direct_gap_eV": 2.61, "magnetic_order": "none"}, "notes_on_the_results": {"notes": ["Relaxed BaC₂: space group I4/mmm, 3 atoms in the primitive cell, 22.98 Å³ per atom, 3.89 g/cm³", "Neighbours: Ba has 10 C (2 at 2.99 and 8 at 3.15 Å). C has 1 C at 1.25 Å and 5 Ba (1 at 2.99 and 4 at 3.15 Å).", "Formation energy: −0.063 eV per atom, from bcc Ba (space group Im-3m) and graphite (space group P6_3/mmc).", "Magnetism: no moments survive from a start with parallel spins.", "Band gap (SCAN): 1.92 eV, indirect, from a point near k = (0.3, 0.03, 0.58) to the zone-boundary point k = (0.5, 0.5, 0). The least direct gap is 2.61 eV, at the zone-boundary point k = (0.5, 0.5, 0). Here k is in the reciprocal axes of the conventional cell."]}, "run_times": {"this_calculation": ["VASP, SCAN single point, 2 runs (3 atoms): 26 s (7×7×7 k-mesh) and 43 s (75 k-points, spin-polarised, light settings) on 4 vCPUs (AMD EPYC).", "The learned potential PET-OMat, finite-difference Hessian to precondition DFT's relaxation (3 atoms): 9 s on 4 vCPUs (Intel Xeon).", "VASP, SCAN relaxation (3 atoms, 75 k-points, 3 steps): 65 s on 4 vCPUs (AMD EPYC).", "VASP, SCAN single point with band energies (3 atoms, 128 k-points, bands at 136 k-points): 2.0 min on 4 vCPUs (AMD EPYC).", "Together these used 17 vCPU-minutes."]}}